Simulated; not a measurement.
{"material": "amorphous Si₅₆B₄₄ at 2.219 g/cm³", "family": "covalent amorphous films", "design": {"base": "B", "second": "Si", "second_percent": 56, "third": null, "third_percent": 0, "fourth": null, "fourth_percent": 0, "packing": 94}, "nominal_atomic_percent": {"B": 44.0, "Si": 56.0}, "method": "One cell of this glass, which learned potentials quenched from the melt and DFT then relaxed. One cell's values scatter about the glass's. Springs hindered gas molecules from forming while it was hot, and where there is Si they also hinder any O from bonding to C or H. The density is an input. So fast a quench leaves far more dangling bonds than a real film has, and the composition may really crystallise or unmix. VASP then calculated the cells in r²SCAN+rVV10 at one k-point, without spin. A cell counts as relaxed if no force is over 0.15 eV/Å. A learned potential proposes how the ions follow a strain or a field, and directions in which it slides are pinned. That can leave one cell's modulus a fifth too high. The moduli are Voigt's averages, an upper bound. Neighbours are counted within 0.4 Å of the sum of their covalent radii but not across four-membered rings, and their means are over the atoms other than hydrogen. The mean bond length averages each kind of bond's median, and leaves out bonds to hydrogen. The formation energy is from the elements' crystals and molecules, whose runs had their own cutoff and k-meshes, with no correction. The electrons' responses are plain r²SCAN's. The spectrum is of independent electrons on a finer mesh, with the empty bands raised by HSE06's shift. The index is at 633 nm, from ε∞ in a finite field, with that spectrum's dispersion. A defect's absorption can pull a cell's index below √ε∞.", "check_against_measurements": {"summary": "Against measurements on deposited films, at their measured densities, this method's mean error, and its root-mean-square error in a change, were: Young's modulus 15% high and 31% (9 cases, and 4 with no value); index 31% high and 76% (10 cases, and 7 with no value); dielectric constant κ 4% low and 23% (13 cases, and 1 with no value). Over amorphous materials of all sorts, they were 1% high and 2% for 50 bond lengths, and 1% high and 13% for 53 coordination numbers. The index did no better than predicting no change. No formation energy or thermal conductivity was compared.", "properties": {"Young's modulus": {"bar": "missed, with an error in a change of 31%, against a bar of 22% and 143% for predicting no change", "least_change_taken_as_resolved": "37%"}, "dielectric constant κ": {"bar": "missed, with an error in a change of 23%, against a bar of 15% and 40% for predicting no change", "least_change_taken_as_resolved": "27%"}, "mean bond length": {"bar": "missed, with an error in a change of 2.7% among films, against a bar of 2% and 22% for predicting no change", "least_change_taken_as_resolved": "4%"}, "mean coordination number": {"bar": "missed, with an error in a change of 13% (15% among films), against a bar of 10% and 69% for predicting no change", "least_change_taken_as_resolved": "17%"}}, "failed": {"refractive index": "an error in a change of 76%, against a bar of 3.5% and 18% for predicting no change"}}, "doubts": ["Its gap in r²SCAN is under 0.25 eV on the spectrum's finer mesh, and defect levels often inflate such a cell's ε∞, which here is 16.7."], "atoms_in_the_cell": {"B": 44, "Si": 56}, "density_g_per_cm3": 2.219, "youngs_modulus_gpa": 143.351, "mean_coordination": 4.78, "mean_bond_length_angstrom": 2.084, "formation_energy_ev_per_atom": 0.28, "pressure_gpa": -5.488, "bulk_modulus_gpa": 78.938, "shear_modulus_gpa": 59.862, "electronic_dielectric_constant": 16.698, "hse06_gap_between_levels_at_gamma_ev": 0.705, "failures": [], "structure_from_the_learned_potential": {"cubic_cell_side_angstrom": 11.53, "positions_angstrom": {"B": [[9.393, 6.627, 4.034], [10.141, 9.354, 4.044], [0.315, 7.978, 6.444], [6.015, 7.229, 8.859], [10.683, 7.72, 3.446], [8.991, 6.405, 5.822], [7.824, 7.331, 4.555], [7.972, 3.283, 6.919], [8.799, 1.68, 7.032], [0.911, 10.067, 11.437], [0.364, 8.831, 10.266], [6.307, 1.674, 8.614], [6.44, 3.293, 7.792], [10.486, 8.434, 7.642], [10.649, 6.754, 7.054], [9.008, 7.25, 7.391], [7.648, 7.717, 6.228], [8.185, 9.111, 4.94], [3.016, 9.416, 8.324], [7.019, 1.733, 6.884], [6.861, 3.105, 9.559], [0.427, 10.465, 9.637], [10.637, 9.348, 9.155], [6.035, 8.954, 8.527], [8.903, 8.246, 3.479], [0.153, 8.567, 4.668], [10.967, 10.527, 0.957], [7.669, 1.582, 9.78], [10.347, 11.16, 9.655], [6.448, 1.08, 5.329], [8.592, 3.106, 9.843], [5.178, 8.375, 9.996], [7.679, 0.675, 8.205], [9.679, 11.214, 11.352], [9.196, 9.938, 10.143], [6.079, 7.845, 7.106], [4.615, 9.999, 8.842], [11.262, 8.832, 0.407], [7.798, 4.198, 8.545], [3.637, 9.152, 10.059], [9.569, 9.541, 0.368], [10.136, 8.466, 10.594], [10.939, 3.682, 5.999], [7.657, 6.91, 0.668]], "Si": [[0.83, 4.515, 10.067], [9.077, 6.754, 10.772], [7.652, 10.213, 8.785], [11.307, 6.465, 5.069], [7.347, 4.968, 1.269], [4.675, 6.542, 6.315], [0.096, 7.23, 1.634], [9.663, 3.461, 8.087], [2.053, 7.896, 9.601], [10.742, 5.275, 0.175], [6.405, 10.281, 2.264], [4.374, 1.452, 4.876], [2.326, 6.218, 1.614], [8.294, 1.128, 0.103], [6.891, 10.713, 4.562], [6.613, 1.02, 1.67], [8.176, 8.686, 1.621], [4.73, 4.41, 7.471], [5.882, 6.457, 4.091], [9.028, 3.505, 0.282], [4.682, 0.549, 9.071], [8.991, 4.394, 5.596], [9.911, 1.564, 3.479], [4.115, 9.692, 2.324], [3.626, 10.624, 4.558], [4.455, 9.261, 6.793], [8.668, 9.277, 7.007], [1.174, 4.325, 5.274], [10.74, 9.767, 6.013], [10.861, 10.945, 2.938], [9.181, 4.782, 3.277], [0.526, 0.058, 6.218], [3.469, 0.974, 11.094], [4.803, 2.329, 0.882], [0.094, 0.393, 11.042], [10.924, 3.517, 2.321], [1.669, 10.92, 8.156], [1.255, 10.327, 4.333], [1.501, 2.211, 10.346], [4.009, 3.005, 2.991], [4.724, 5.603, 9.617], [5.899, 7.695, 0.302], [9.51, 1.264, 8.888], [1.85, 4.183, 2.927], [6.191, 4.202, 3.268], [7.395, 1.972, 3.693], [3.059, 2.99, 6.456], [2.634, 5.913, 10.706], [4.452, 7.34, 2.235], [2.35, 7.657, 7.177], [2.619, 1.521, 8.345], [5.849, 4.014, 11.054], [11.439, 4.948, 7.764], [2.925, 10.225, 0.159], [7.898, 6.258, 8.81], [10.425, 1.735, 5.794]]}}, "structure_relaxed_by_dft": {"cubic_cell_side_angstrom": 11.53, "positions_angstrom": {"B": [[9.426, 6.619, 4.006], [10.105, 9.365, 4.062], [0.32, 7.952, 6.463], [6.011, 7.236, 8.867], [10.687, 7.721, 3.43], [8.967, 6.389, 5.797], [7.848, 7.303, 4.532], [7.964, 3.262, 6.909], [8.806, 1.682, 7.057], [0.909, 10.073, 11.452], [0.377, 8.833, 10.254], [6.317, 1.662, 8.656], [6.445, 3.271, 7.801], [10.478, 8.423, 7.644], [10.642, 6.723, 7.045], [9.002, 7.2, 7.377], [7.653, 7.727, 6.208], [8.251, 9.102, 4.933], [3.017, 9.452, 8.286], [7.008, 1.699, 6.908], [6.86, 3.099, 9.58], [0.431, 10.481, 9.632], [10.637, 9.353, 9.149], [6.064, 8.976, 8.546], [8.915, 8.251, 3.462], [0.127, 8.62, 4.66], [10.953, 10.523, 0.967], [7.688, 1.586, 9.816], [10.353, 11.173, 9.658], [6.411, 1.041, 5.372], [8.609, 3.119, 9.838], [5.176, 8.455, 9.999], [7.7, 0.665, 8.228], [9.679, 11.221, 11.358], [9.2, 9.946, 10.148], [6.085, 7.87, 7.105], [4.624, 10.008, 8.84], [11.267, 8.829, 0.405], [7.798, 4.201, 8.566], [3.615, 9.16, 10.034], [9.558, 9.547, 0.367], [10.134, 8.472, 10.588], [10.934, 3.71, 5.933], [7.649, 6.897, 0.678]], "Si": [[0.851, 4.491, 10.072], [9.054, 6.761, 10.771], [7.679, 10.213, 8.776], [11.375, 6.49, 5.039], [7.402, 4.973, 1.344], [4.695, 6.532, 6.347], [0.119, 7.227, 1.618], [9.654, 3.476, 8.094], [2.058, 7.87, 9.582], [10.764, 5.31, 0.133], [6.41, 10.251, 2.299], [4.357, 1.447, 4.863], [2.342, 6.233, 1.585], [8.278, 1.102, 0.152], [6.922, 10.717, 4.586], [6.603, 0.986, 1.703], [8.162, 8.704, 1.612], [4.737, 4.394, 7.471], [5.873, 6.431, 4.116], [9.066, 3.482, 0.287], [4.658, 0.572, 9.072], [8.946, 4.377, 5.553], [9.847, 1.58, 3.478], [4.121, 9.679, 2.331], [3.529, 10.686, 4.476], [4.479, 9.284, 6.796], [8.679, 9.248, 7.006], [1.149, 4.332, 5.163], [10.742, 9.758, 6.054], [10.821, 10.976, 2.943], [9.183, 4.778, 3.232], [0.487, 0.067, 6.214], [3.503, 0.946, 11.121], [4.802, 2.29, 0.916], [0.099, 0.396, 11.05], [10.932, 3.457, 2.314], [1.665, 10.956, 8.138], [1.201, 10.407, 4.298], [1.573, 2.208, 10.353], [3.996, 2.984, 2.984], [4.741, 5.597, 9.655], [5.922, 7.752, 0.32], [9.511, 1.292, 8.92], [1.863, 4.192, 2.861], [6.167, 4.164, 3.301], [7.334, 1.964, 3.725], [3.042, 3.002, 6.427], [2.643, 5.902, 10.707], [4.463, 7.331, 2.236], [2.355, 7.661, 7.183], [2.627, 1.554, 8.296], [5.844, 3.968, 11.095], [11.405, 4.898, 7.766], [2.934, 10.217, 0.18], [7.884, 6.257, 8.814], [10.417, 1.756, 5.787]]}}, "run_times": ["melt and quenches on learned NEPs in LAMMPS, and an anneal on PET-MAD-S 1.6, 6 runs (100 atoms): 4,074 to 4,833 s each on 4 vCPUs (AMD EPYC).", "r²SCAN+rVV10 relaxation in VASP, 6 runs (100 atoms): 346 to 1,062 s each on 16 vCPUs (AMD EPYC, Intel Xeon).", "r²SCAN response to a field in VASP (100 atoms): 1,146 s on 16 vCPUs (AMD EPYC).", "r²SCAN+rVV10 force constants in VASP (100 atoms): 519 s on 16 vCPUs (AMD EPYC).", "r²SCAN+rVV10 elastic constants in VASP, 6 runs (100 atoms): 413 to 993 s each on 16 vCPUs (AMD EPYC, Intel Xeon).", "HSE06 levels in VASP, 4 runs (100 atoms): 51 to 84 s each on 16 vCPUs (AMD EPYC, Intel Xeon).", "r²SCAN optical spectrum in VASP, 4 runs (100 atoms): 269 to 385 s each on 16 vCPUs (AMD EPYC).", "r²SCAN response to a field in VASP, with no result, 3 runs: 50 to 3,121 s each on 16 vCPUs (AMD EPYC)."]}